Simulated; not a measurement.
{"step": "HCOOH* → COOH* + H*", "covered_by": "CO*, 10 in the cell, or 9.4 a nm²", "face": "Rh(211)", "about": "Part of a network of reactions for the thermal atomic layer deposition of Rh on itself. The slab was cut from the crystal at rev-vdW-DF2's lattice (a = 3.811 Å), and is 8.4 Å thick, with its lowest 50% of atoms held. It has (111) terraces three atoms wide, between (100) steps. In rev-vdW-DF2's tests of this slab with Cl, CO and an adatom, a finer k-mesh than the energies' moved an energy of adsorption by up to 0.02 eV (1.3%), a wider cell (where the site was the same) by 0.006 eV (0.4%), and more held layers by 0.03 eV (1.7%), where the percentages are of those energies' mean size. The clean slab has no moment in rev-vdW-DF2, but r²SCAN+rVV10 has a magnetic state that is 2 meV an atom lower, which isn't used.", "method": "Plane-wave PAW DFT in our DFT code. rev-vdW-DF2 made the structures and vibrations, from starts that learned potentials proposed, and r²SCAN+rVV10, optB88-vdW and RPBE are single points on those structures. optB88-vdW is close kin to rev-vdW-DF2, so their agreement shows little. RPBE has no dispersion, so it binds large fragments too weakly, to the slab and to each other. A star marks what is adsorbed. Energies are electronic, with no zero-point energy unless they say so. PET-MAD ran with D3 dispersion. The slab is Rh72, with its lowest 36 atoms held, in a cell of 1.07 nm² by 25 Å, with a dipole correction. Its k-mesh is 2×2 shifted for structures and 3×3 for energies, which are extrapolated from a Gaussian smearing of 0.2 eV. Each energy had a search for lower electronic states. rev-vdW-DF2's also tested for a magnet, and the other methods have spin only where it found one. In a bond or a structure the slab's atoms are marked (s) and the layer's (l), and z is from the slab's highest atom under the layer alone. Atoms count as bonded within 1.22 times the sum of their covalent radii plus 0.1 Å, and hollows of different stacking aren't told apart. Wavenumbers are with the slab held still, so by the reduced mass the stretch of a bond to one of its atoms is too low, by up to about half where that atom is much the lighter. The layer is held still too, so the stretch of a heavy atom's bond to one of its light atoms can be several times too low. The layer's copies are spectators, and whatever the equation names is added to them. Every structure has that same count, which stay whole on the slab but are arranged anew, and its energy is taken against the layer alone, as its own search arranged it, which needn't be the lowest way. What is added can squeeze the spectators into the rest of a small cell, which can cost more than on a wide face at this coverage. Only a metal atom that is added, bare or in a complex, may bond to spectators, and not if one of its ligands is their like. Any other bond to one counts as another species, and so as another step. Whether such a layer would form, or last at a process's temperature, isn't tested here. Each reactant and product is at its lowest found, in a cell of its own with the whole layer.", "the_layer_alone_in_rev-vdW-DF2": {"copies_by_their_bonds": {"C to 2 Rh": 7, "C to 1 Rh": 2, "C to 3 Rh": 1}}, "search": "The learned potential PET-MAD began 18 scans and 40 guesses with the bonds half made, tried tops in 112 further arrangements of the spectators, and refined the lowest. DFT tried 3 of its lowest paths, and a lower one may exist. Moves between sites, of the spectators too, are taken to be faster than the step.", "known_errors": ["Against 15 barriers of small molecules on Ru, Rh, Ir and NiAl, derived from measurements (three are those of functionals that match molecular beams, one of them RPBE), the mean absolute error was 0.41 eV (46% of the mean size) in rev-vdW-DF2, 0.50 (55%) in r²SCAN+rVV10, 0.35 (39%) in optB88-vdW and 0.16 (18%) in RPBE. On average rev-vdW-DF2 put the 7 from the gas 0.56 eV (77%) too low, the 5 splittings on the surface 0.29 eV (31%) too low and the 3 recombinations 0.28 eV (22%) too high. In rev-vdW-DF2, 29 differences between them of over 0.2 eV (0.87 on average) were 58% off, and 86% had the right sign. So rev-vdW-DF2 missed our pass mark (0.2 eV and 25%, with differences under 50% off and 85% right in sign). RPBE met it. Trends between faces are barely tested. No measured case had a halogen, a precursor or a large ligand, or was on Mo or a silicide.", "That check is of clean faces. Among spectators only two values were checked, water's binding among O on Ru and CO's barrier to burning among O on Rh (with 0.44 of a layer, against the measured 0.5), and the mean absolute error was 0.18 eV (20% of the mean size) in rev-vdW-DF2, 0.33 (37%) in r²SCAN+rVV10, 0.18 (21%) in optB88-vdW and 0.27 (30%) in RPBE. These are too few for a pass.", "A lower arrangement may exist. A fragment that is no step's reactant has seldom had such a start.", "Of 161 random states and tops on covered faces, a search twice as long from another seed found one lower by over 0.1 eV for 29 (18%), by 1.12 eV at most, and only a higher one for 25. It found one for 1 of the 2 that had none.", "In 14 random cases with no spin in the narrower cells, VASP's r²SCAN+rVV10 gave the saddles' heights over their two ends within 0.008 eV of this program's on average (1.0% of their mean size), and 0.04 eV at worst."], "outcome": "The top is a saddle that was converged on DFT's forces, with a negative curvature along its mode. DFT relaxations from its two sides gave the structures before and after it. Those could stop at 0.05 eV/Å, so either may be a shelf and no true minimum.", "top_above_the_reactants_eV": {"covered": {"rev-vdW-DF2": 0.98, "r²SCAN+rVV10": 0.97, "optB88-vdW": 1.06, "RPBE": 1.22, "range": "0.25 eV, 24% of their mean size (0.09 eV without RPBE)"}, "clean": {"rev-vdW-DF2": 0.16, "r²SCAN+rVV10": 0.08, "optB88-vdW": 0.23, "RPBE": 0.25}}, "top_above_the_free_molecule_eV": {"covered": {"rev-vdW-DF2": 0.22, "r²SCAN+rVV10": -0.05, "optB88-vdW": 0.28, "RPBE": 1.57, "range": "1.62 eV, 306% of their mean size (0.33 eV without RPBE)", "signs": "differ"}, "clean": {"rev-vdW-DF2": -0.84, "r²SCAN+rVV10": -1.11, "optB88-vdW": -0.8, "RPBE": -0.13}}, "top_above_the_products_eV": {"covered": {"rev-vdW-DF2": 0.84, "r²SCAN+rVV10": 0.97, "optB88-vdW": 0.75, "RPBE": 0.61, "range": "0.36 eV, 45% of their mean size (0.22 eV without RPBE)"}, "clean": {"rev-vdW-DF2": 0.72, "r²SCAN+rVV10": 0.77, "optB88-vdW": 0.74, "RPBE": 0.74}}, "reaction_energy_eV": {"covered": {"rev-vdW-DF2": 0.13, "r²SCAN+rVV10": 0.01, "optB88-vdW": 0.31, "RPBE": 0.61, "range": "0.60 eV, 226% of their mean size (0.30 eV without RPBE)", "signs": "too near zero to tell"}, "clean": {"rev-vdW-DF2": -0.56, "r²SCAN+rVV10": -0.69, "optB88-vdW": -0.51, "RPBE": -0.49}}, "rise_of_the_top_from_the_clean_face_eV": {"rev-vdW-DF2": 1.06, "r²SCAN+rVV10": 1.07, "optB88-vdW": 1.08, "RPBE": 1.7, "range": "0.64 eV, 52% of their mean size (0.02 eV without RPBE)", "signs": "agree"}, "rates": {"about": "By transition-state theory, at kT/h over the highest in free energy of the top and the two sides, with no tunnelling, diffusion or count of equivalent paths. Where two fragments meet, a constant is per site, and is to be multiplied by both coverages. The adsorbate's atoms vibrate harmonically on a rigid slab, with imaginary modes and those under 50 cm⁻¹ raised to that, which understates the entropy of what is loosely bound. They leave out the layer's own vibrations and the entropy of its arrangements.", "°C": [200, 300, 400], "forward": {"rev-vdW-DF2_zero_point_change_to_the_top_eV": -0.14, "rev-vdW-DF2_prefactor_over_the_top_at_300_°C_per_s": "1.7e+12", "log10_rate_constant_per_s": {"rev-vdW-DF2": [3.3, 4.9, 6.0], "r²SCAN+rVV10": [3.3, 4.9, 6.0], "optB88-vdW": [2.4, 4.1, 5.4], "RPBE": [0.8, 2.8, 4.2], "range": [2.5, 2.1, 1.8], "range_without_RPBE": [0.9, 0.8, 0.6]}}, "backward": {"rev-vdW-DF2_zero_point_change_to_the_top_eV": -0.01, "rev-vdW-DF2_prefactor_over_the_top_at_300_°C_per_s": "2.8e+13", "log10_rate_constant_per_s": {"rev-vdW-DF2": [4.5, 6.1, 7.3], "r²SCAN+rVV10": [3.2, 5.0, 6.3], "optB88-vdW": [5.5, 6.9, 8.0], "RPBE": [7.0, 8.2, 9.0], "range": [3.8, 3.2, 2.7], "range_without_RPBE": [2.3, 1.9, 1.7]}}, "from_the_gas": {"about": "Of an ideal gas that is trapped at every collision, and then either leaves or takes this step, on 15 sites a nm². It assumes a free way to where the path begins, which may be a ready hole in the layer, so the real chance may be orders of magnitude lower.", "collisions_per_site_and_s_at_10_Pa": [12000.0, 11000.0, 10000.0], "log10_chance_per_collision_if_the_way_in_is_free": {"rev-vdW-DF2": [-6.1, -5.7, -5.3], "r²SCAN+rVV10": [-3.2, -3.3, -3.3], "optB88-vdW": [-6.7, -6.2, -5.8], "RPBE": [-20.4, -17.5, -15.5], "range": [17.2, 14.2, 12.2], "range_without_RPBE": [3.5, 2.9, 2.5]}}}, "in_rev-vdW-DF2": {"apart": {"HCOOH*": "O to 1 Rh", "H*": "H to 3 Rh", "COOH*": "O to 1 Rh; C to 1 Rh"}, "along_the_path": {"before": {"eV_against_the_top_on_the_structures_mesh": -0.31, "parting_C2–H3_Å": 1.13, "bonded": "no bond to the slab"}, "top": {"eV_against_the_top_on_the_structures_mesh": 0.0, "parting_C2–H3_Å": 1.35, "bonded": "C to 1 Rh; H to 1 Rh"}, "after": {"eV_against_the_top_on_the_structures_mesh": -0.49, "parting_C2–H3_Å": 2.33, "bonded": "C to 1 Rh; H to 3 Rh"}}, "at_the_top": {"bonds_to_the_slab_Å": {"C2–Rh(s)": [2.2], "H3–Rh(s)": [1.69]}, "own_bonds_Å": {"O1–C2": 1.21, "C2–H3": 1.35, "C2–O4": 1.34, "O4–H5": 0.99}, "bader_charge_e": -0.03, "bader_charges_e": {"O1": -1.08, "C2": 1.48, "H3": 0.04, "O4": -1.06, "H5": 0.6}, "work_function_eV": {"the_layer_alone": 6.87, "with_it": 6.72}, "wavenumbers_cm-1": "350i 100 112 138 212 270 576 598 767 843 1051 1246 1607 1711 3509", "to_the_nearest_spectators_Å": ["O4–O(l) 2.71", "O1–C(l) 2.83", "O4–O(l) 2.93"], "structure_Å": "O1 0.00 0.00 2.18; C2 0.30 -0.87 1.40; H3 -0.53 -1.15 0.37; O4 0.91 -2.02 1.70; H5 1.17 -2.02 2.65; Rh(s) 0.53 -0.46 -0.75; O(l) 2.70 -4.04 1.43; C(l) -2.28 1.16 0.97; O(l) -1.64 -3.19 2.54"}}, "notes": ["In RPBE the reactant lies above the free molecule at this structure, so barriers and rates from that state mean little there."], "doubts": ["The barrier to getting through the layer from the gas has no estimate here, and may be what limits this step."], "run_times": ["a search for a fragment's layers with the learned potential PET-MAD (116 atoms): 4,606 s on 16 vCPUs (AMD EPYC).", "anneals by molecular dynamics, and relaxations with a learned potential, and not DFT (92 atoms): 106 s on one shared H100.", "relaxations with a learned potential, and not DFT (92 atoms): 2 s on one shared H100.", "rev-vdW-DF2 relaxation of a slab in our DFT code, 4 runs (92 atoms): 141 to 341 s each on 16 vCPUs (AMD EPYC).", "rev-vdW-DF2 single point on a slab in our DFT code, with a search for lower electronic states, 3 runs (92 to 97 atoms): 31 to 668 s each on 16 vCPUs (AMD EPYC).", "a search for a fragment's poses with the learned potential PET-MAD (77 atoms): 394 s on 16 vCPUs (AMD EPYC).", "a search for a step's saddles with the learned potential PET-MAD, 2 runs (77 to 97 atoms): 823 to 2,186 s each on 16 vCPUs (AMD EPYC).", "a search for a fragment's poses among spectators with the learned potential PET-MAD (97 atoms): 627 s on 16 vCPUs (AMD EPYC).", "rev-vdW-DF2 search for a saddle and its ends in our DFT code, with the learned potential PET-MAD choosing the steps (97 atoms): 885 s on 16 vCPUs (AMD EPYC).", "r²SCAN+rVV10 single point on a slab in our DFT code, with a search for lower electronic states, 2 runs (92 to 97 atoms): 217 to 529 s each on 16 vCPUs (AMD EPYC, Intel Xeon).", "optB88-vdW single point on a slab in our DFT code, with a search for lower electronic states, 2 runs (92 to 97 atoms): 65 to 137 s each on 16 vCPUs (AMD EPYC, Intel Xeon).", "RPBE single point on a slab in our DFT code, with a search for lower electronic states, 2 runs (92 to 97 atoms): 49 to 92 s each on 16 vCPUs (AMD EPYC).", "rev-vdW-DF2 force constants of an adsorbate by finite differences in our DFT code (97 atoms): 520 s on 16 vCPUs (AMD EPYC)."]}